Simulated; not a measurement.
{"title": "Selective deposition: HfCl₄ [hafnium tetrachloride] on a layer of the inhibitor aniline on bare Ta(110)", "layer": {"each_molecule_binds_by": "aniline → C₆H₆N* + ½ H₂", "molecules_in_the_full_cell": 3, "molecules_per_nm2": 2.4, "note": "The layer is taken as given here, whether or not it would form and last at a process's temperature."}, "notation": "A star marks what is bound to the surface, and an inhibitor's group is written as its formula in square brackets.", "series": [{"series": "Selective deposition: HfCl₄ [hafnium tetrachloride] on a layer of aniline on each surface", "what_changes": "the surface"}, {"series": "Selective deposition: each precursor on a layer of aniline on bare Ta(110)", "what_changes": "the precursor"}, {"series": "Selective deposition: HfCl₄ [hafnium tetrachloride] on a layer of each inhibitor on bare Ta(110)", "what_changes": "the inhibitor"}], "method": {"slab": "The slab was cut from the bulk crystal, with 4 atomic layers. The lowest 2 are held at the bulk's places. Learned potentials proposed the layer's packing. For this record DFT relaxed all but the 32 held atoms of the slab's 103 (Ta₆₄C₁₈H₁₈N₃), in a periodic cell of 11.41 by 11.41 Å at 109° (1.23 nm²) that is 27.5 Å high. Those atoms and that height are the full layer's.", "dft": "Plane-wave PAW DFT, with a cutoff of 510 eV (around which the plane waves fade out), a 3×3 mesh of k-points shifted from Γ by 0.5 and 0.5 of a step, Gaussian smearing of 0.2 eV and a dipole correction. Each gas is one molecule in a box, at the same cutoff. Structures were converged on r²SCAN+rVV10's own forces, to 0.05 eV/Å, or at worst 0.1, unless a doubt says otherwise, by our optimiser, in which a learned potential only chooses the next point. Each energy is then a single point with a search for lower electronic states, magnetic ones included. The values in optB88-vdW and rev-vdW-DF2 are such single points on r²SCAN+rVV10's structures, and not those methods' own minima or saddles.", "search": "The structures were proposed by the potential PET-MAD (PET-MAD-S 1.6, learned from r²SCAN without spin), with D3(BJ) added. For binding, the whole precursor was dropped on the layer from up to 32 starts, and the lowest were briefly annealed with the layer. A reaction's own start counts as bound too, unless the potential's way in to it has a hump that would hinder it. A lower start behind such a hump is noted, or listed as a reaction if it binds by over 1.8 eV. Each search's energies count from the lowest, in DFT, of a few forms of the layer alone, among them any lower one that it had itself made. These reactions were searched, unless a note says otherwise: the sort that is fastest on the clean face and up to two others, at the roomiest places that the layer leaves, and the likeliest of a few sorts of attack on the inhibitor. For each, the precursor was lowered into the layer from up to 32 starts, held with its bonds half made, and annealed. The lowest structures were climbed to saddles, or scanned along those bonds. Where the top was low, the precursor was also drawn back out by stages, to look for a higher point on its way in. DFT then converged the best path's top and its products, but didn't follow the path between them. A saddle has a negative curvature in DFT along the reacting bonds, and may have soft unstable motions besides. Where none was reached, the top is a structure that springs held, without the springs' energy, which can lie above or below the true saddle. Where the way in has a top too, the values are for the one whose free energy at 500 K is estimated to be higher, and each rate takes whichever is higher by its own method and temperature. A second learned potential also annealed some of the best structures, and its structure is used where DFT found that clearly lower. A lower pose or path, or another reaction altogether, may exist.", "states": "All of these are r²SCAN+rVV10's, unless a key names another method. An atom's number is its place in the cell, and a bonded neighbour is any atom within about 1.3 times the sum of the covalent radii, which at a saddle can be a mere contact. Energies count from the surface before the step, with any arriving gas far away. The dipole is the whole cell's, and is positive where its positive end is on top. The room above a site is the mean distance to the inhibitors' nearest heavy atom from points 1.5, 3 and 4.5 Å above it, each counted up to 6 Å. Positions are those of the precursor and the atoms that hold it, with the vacuum along +z.", "rates": "Rates are by transition-state theory, from each named method's energies on r²SCAN+rVV10's structures, with a value for each temperature. The spread is the range of the methods' logarithms. rev-vdW-DF2 and optB88-vdW are close kin, so their agreement shows little. Gases are ideal, with their translation, rigid rotation, symmetry number and spin. Vibrations from the clean face are r²SCAN+rVV10's harmonic ones for the same sort of state without the inhibitor, so they leave out any entropy that crowding takes. Estimated vibrations come from a rule of ours, which turns a gas's rigid motions into soft vibrations and is fitted to calculated ones, so their prefactors are only typical ones. On 919 calculated states, most of them outside that fit, it misses the free energy's thermal part by 12% on average (about 13-fold in a rate at 280 °C), and by far more with bulky ligands, so it's shifted to match a like calculated state where there is one. Every site is taken to cover 0.2 nm², to match the calculated one, to ignore its neighbours and to trap each molecule that strikes it while it's empty. Desorption follows from that by detailed balance. “At once” marks a constant over kT/h, about 10¹³ s⁻¹, where this theory fails and no spread is given. A reaction's rate is how fast an unreacted site is converted for good, if that were its only reaction. A product can fall back until its by-product leaves, or until a further step uses it up, which is assumed to take a second. Only the time that a site spends unreacted is counted, so a rate can exceed that step's. The rate includes the wait for a molecule, so it can't exceed the collisions, and methods that all reach that limit may still differ on the barrier. Tunnelling, other conformers and a weakly bound molecule's free gliding are left out, so the spread isn't the whole error. These are single steps on an ideal face, and not rates of growth."}, "known_errors": ["This method's transition states missed our check against measurements: r²SCAN+rVV10 put 18 of 19, mostly of small molecules on silicon and metals, lower against the gas than experiments do, and was off by 0.38 eV on average (76% of their mean size, or 3.7 decades in a rate at 250 °C), and rev-vdW-DF2 by 0.30 eV (59%). A second check judged r²SCAN+rVV10's mean errors by pass marks that we fixed beforehand. Its measurements are mostly of small molecules, and its desorptions mostly of weakly bound ones, near 200 K. The 55 free-energy barriers to desorption from metals were 22% off, mostly too high, which passes, but is no better than guessing one value for all (rev-vdW-DF2 was 30% off, mostly too low, and misses). Without Au and Ag r²SCAN+rVV10's error is 32%, which would miss. The 31 on bare oxides and graphite were 18% off, which passes (rev-vdW-DF2 was 29% off, and misses). The 20 prefactors of desorption were 1.5 decades off, mostly too high, which only just passes, but is no better than guessing one value for all. The 16 free-energy barriers to a first reaction on metals were 26% off, mostly too low, which misses (rev-vdW-DF2 was 26% off, mostly too low, and misses). The 14 free-energy barriers to a layer's decomposition on metals were 51% off, mostly too high, which misses, and is no better than guessing one value for all (rev-vdW-DF2 was 50% off, and misses). The worst was four times too high, in a perfect layer that left its fragments no free site, and 3 more layers gave no value. The 10 chances that a precursor reacts at a collision were 4.2 decades off, too high in 8, which misses, and is no better than guessing one value for all (rev-vdW-DF2 was 4.0 decades off, too high in 8, and misses). About half of those references are our estimates from the dose that saturates a face, whereas the calculation is for its best site. The 12 chances that H₂ or CH₄ reacts at a collision with a metal were 1.6 decades off, too high in 12, which passes (rev-vdW-DF2 was 1.0 decades off, too high in 10, and passes). The 43 full layers' densities were 27% off, which misses. On metals the outcome was right for 42 of 43 molecules that react on heating, and 18 of 27 that leave whole, which misses. Another 5 of its slowest cases hadn't ended. No rate was checked for a precursor of Mo, Ru or Hf, on a native oxide, or for any precursor on a layer.", "The layer is one packing in a small periodic cell, on an ideal slab, and a missing molecule repeats in every cell. A real layer has a range of gaps, and boundaries and dirt, and can spread aside to make room. A co-reactant can also change it, as by hydrolysing a silane's remaining ligands. So these numbers don't say whether a real film grows. No barrier in a layer has been checked against a measurement.", "Forty cases on layers were searched again, from another seed and with twice the effort. In r²SCAN+rVV10, 76 bound states moved by 0.06 eV on average (5% of the binding), and three were lower by 0.2 to 0.9 eV. 126 reactions' tops moved by 0.15 eV (13% of their mean distance from the gas's level): 12 were lower by 0.2 to 1.3 eV, and 14 higher by 0.2 to 1.0. So the fastest rate at 250 °C moved over a hundredfold on 17 of 75 faces. Both searches share their potentials and their rules for sites, and can miss the same path.", "Outside the rates, energies are electronic ones, extrapolated to no smearing, with no zero-point, thermal or entropy terms and no spin–orbit coupling. They hold for this slab and coverage, and the slab's size wasn't varied for this case.", "These are calculated steps on ideal slabs, and no forecast of whether or where a film grows, even where the methods agree. A rule that we built on such steps called 22 of 50 published cases of selective deposition rightly (44%), where always saying “no selectivity” gets 25."], "on_the_full_layer": {"the_layer_alone": {"room_above_the_roomiest_site_Å": 2.4, "work_function_eV": 3.0, "dipole_e_Å": 1.35}, "binding": {"value": {"quantity": "adsorption energy of the whole precursor, which is negative where it binds", "eV": {"r²SCAN+rVV10": -1.0, "optB88-vdW": -0.91, "rev-vdW-DF2": -0.78}, "agreement": "The slab's 3 methods with dispersion agree on the sign, and span 0.22 eV, or 22% of r²SCAN+rVV10's value."}, "held_by": "bonding of its Hf to an inhibitor's C and hydrogen bonding of its Cl to an inhibitor's H", "shortest_distances_Å": {"its Cl to an inhibitor's H": 2.3, "its Hf to an inhibitor's C": 2.31}, "height_of_its_Hf_above_the_undisturbed_layer's_highest_heavy_atom_Å": 2.3, "bader_charge_of_the_bound_molecule_e": -0.27}, "reactions": [{"sort": "scission of its Hf–Cl bond", "equation": "HfCl₄ → HfCl₃* + Cl*", "outcome": "DFT converged a saddle. On the way in between the inhibitors, the potential found no hump that lay above both its own top of the reaction and a level 1.1 eV under the gas.", "doubts": ["Some of these results are doubtful; see the notes after them."], "values": [{"quantity": "energy of the saddle, from the layer and the gas apart", "eV": {"r²SCAN+rVV10": -0.38, "optB88-vdW": -0.25, "rev-vdW-DF2": -0.14}, "agreement": "The slab's 3 methods with dispersion agree on the sign, and span 0.24 eV, or 63% of r²SCAN+rVV10's value."}, {"quantity": "barrier, from the bound precursor to the saddle", "eV": {"r²SCAN+rVV10": 0.62, "optB88-vdW": 0.66, "rev-vdW-DF2": 0.63}, "agreement": "The slab's 3 methods with dispersion span 0.04 eV, or 6% of r²SCAN+rVV10's value."}, {"quantity": "that top less the same reaction's on the clean face, each from its own reactants apart, in its own cell and at its own best site, which needn't be the same one", "eV": {"r²SCAN+rVV10": 3.05, "optB88-vdW": 2.5, "rev-vdW-DF2": 2.69}, "agreement": "The slab's 3 methods with dispersion agree on the sign, and span 0.55 eV, or 18% of r²SCAN+rVV10's value."}, {"quantity": "reaction energy with all the products on the surface, from the layer and the gas apart", "eV": {"r²SCAN+rVV10": -0.99, "optB88-vdW": -0.67, "rev-vdW-DF2": -0.62}, "agreement": "The slab's 3 methods with dispersion agree on the sign, and span 0.37 eV, or 37% of r²SCAN+rVV10's value."}], "states": [{"state": "the reaction's top", "energy_eV": -0.38, "lengths_Å": {"Hf104–Cl106": 2.8, "Cl106–Ta49": 4.11}, "height_of_its_Hf_above_the_undisturbed_layer's_highest_heavy_atom_Å": 1.6, "bonded_neighbours_Å": {"Ta49": "C70 2.60, C82 2.69, 10 Ta at 2.80 to 3.37", "Hf104": "C96 2.34, C95 2.37, C94 2.61, Cl105 2.35, Cl107 2.36, Cl108 2.37, Cl106 2.80", "Cl106": "Hf104 2.80"}, "bader_charges_e": {"Ta49": 0.31, "Hf104": 2.36, "Cl106": -0.72}, "work_function_eV": 4.44, "dipole_e_Å": 0.37}, {"state": "the products on the surface", "energy_eV": -0.99, "lengths_Å": {"Hf104–Cl106": 4.68, "Cl106–Ta49": 3.81}, "height_of_its_Hf_above_the_undisturbed_layer's_highest_heavy_atom_Å": 1.6, "bonded_neighbours_Å": {"Ta49": "C70 2.62, C82 2.68, 10 Ta at 2.81 to 3.39", "Hf104": "C94 2.35, C93 2.43, C97 2.49, C92 2.55, C96 2.55, C95 2.60, Cl107 2.36, Cl108 2.37, Cl105 2.38", "Cl106": "Ta61 2.50, Ta64 2.54, Ta60 2.87"}, "bader_charges_e": {"Ta49": 0.3, "Hf104": 2.33, "Cl106": -0.71}, "work_function_eV": 4.41, "dipole_e_Å": 0.4}], "notes_on_the_results": {"doubts": ["Its saddle wasn't followed down to the reactants and the products."]}}, {"sort": "an attack at the inhibitor's own N–H", "equation": "[C₆H₅N]H* + HfCl₄ → [C₆H₅N]HfCl₃* + HCl", "outcome": "DFT converged a saddle, which in the learned potential leads from the whole precursor to the products. On the way in between the inhibitors, the potential found no hump that lay above both its own top of the reaction and a level 1.1 eV under the gas.", "values": [{"quantity": "energy of the saddle, from the layer and the gas apart", "eV": {"r²SCAN+rVV10": 0.27, "optB88-vdW": 0.37, "rev-vdW-DF2": 0.49}, "agreement": "The slab's 3 methods with dispersion agree on the sign, and span 0.22 eV, or 81% of r²SCAN+rVV10's value."}, {"quantity": "barrier, from the bound precursor to the saddle", "eV": {"r²SCAN+rVV10": 1.28, "optB88-vdW": 1.28, "rev-vdW-DF2": 1.26}, "agreement": "The slab's 3 methods with dispersion span 0.02 eV, or 2% of r²SCAN+rVV10's value."}, {"quantity": "reaction energy with its last product in the gas, from the layer and the gas apart", "eV": {"r²SCAN+rVV10": -0.34, "optB88-vdW": -0.24, "rev-vdW-DF2": -0.19}, "agreement": "The slab's 3 methods with dispersion agree on the sign, and span 0.15 eV, or 44% of r²SCAN+rVV10's value."}], "states": [{"state": "the reaction's top", "energy_eV": 0.27, "lengths_Å": {"H85–Cl105": 1.35, "Hf104–N78": 2.2, "N78–H85": 1.97, "Hf104–Cl105": 3.02}, "height_of_its_Hf_above_the_undisturbed_layer's_highest_heavy_atom_Å": 1.4, "bonded_neighbours_Å": {"N78": "C79 1.47, Ta57 2.08, Ta60 2.53, Hf104 2.20", "H85": "Cl105 1.35", "Hf104": "N78 2.20, C84 2.30, C79 2.47, Cl108 2.35, Cl106 2.39, Cl107 2.41, Cl105 3.02", "Cl105": "H85 1.35, Hf104 3.02"}, "bader_charges_e": {"N78": -1.39, "H85": 0.34, "Hf104": 2.39, "Cl105": -0.41}, "work_function_eV": 4.57, "dipole_e_Å": 0.28}, {"state": "the surface without what leaves", "energy_eV": -0.34, "lengths_Å": {"Hf104–N78": 2.11}, "height_of_its_Hf_above_the_undisturbed_layer's_highest_heavy_atom_Å": 0.5, "bonded_neighbours_Å": {"N78": "C79 1.47, Hf104 2.11, Ta57 2.21, Ta60 2.28, Ta56 2.32", "Hf104": "N78 2.11, Cl108 2.36, Cl106 2.38, Cl107 2.40, Ta57 3.26, Ta60 3.29, Ta61 3.66"}, "bader_charges_e": {"N78": -1.52, "Hf104": 2.14}, "work_function_eV": 4.2, "dipole_e_Å": 0.54}], "positions_Å": {"the reaction's top": "Ta57 -1.88 5.46 13.06; Ta60 -0.99 2.88 13.00; N78 -2.11 4.30 14.78; C79 -3.57 4.21 14.65; C84 -4.06 2.88 15.17; H85 -1.73 5.94 15.80; Hf104 -2.55 3.51 16.79; Cl105 -1.93 6.45 17.03; Cl106 -2.60 1.21 17.45; Cl107 -0.20 3.59 17.32; Cl108 -4.15 4.30 18.32"}, "notes_on_the_results": {"doubts": ["In the learned potential its products didn't keep the equation's bonds while they lay together on the surface, so only their energy apart is given."]}}], "rates": {"celsius": [150, 250, 350], "gas_pressure_Pa": 10, "log10_collisions_with_a_site_per_second": [4.2, 4.1, 4.1], "the_whole_molecule": {"vibrations": "estimated", "entropy_of_adsorption_J_per_mol_K_at_250_C_and_1_bar": -192, "desorption": {"log10_prefactor_per_second_at_250_C": 17.9, "arrhenius_activation_energy_eV_at_250_C": {"r²SCAN+rVV10": 0.94, "rev-vdW-DF2": 0.71, "optB88-vdW": 0.85}, "log10_rate_constant_per_second": {"r²SCAN+rVV10": [6.7, 8.9, 10.3], "rev-vdW-DF2": [9.4, 11.1, 12.2], "optB88-vdW": [7.8, 9.7, 11.1], "spread": [2.7, 2.2, 1.9]}}, "log10_share_of_sites_taken_if_it_did_not_react": {"r²SCAN+rVV10": [-2.6, -4.8, -6.3], "rev-vdW-DF2": [-5.3, -7.0, -8.1], "optB88-vdW": [-3.6, -5.6, -7.0], "spread": [2.7, 2.2, 1.8]}}, "reactions": [{"equation": "HfCl₄ → HfCl₃* + Cl*", "note": "By r²SCAN+rVV10 at 150 °C its product mostly falls back, so its rate rests on the assumed further step, and would be higher if that is quicker.", "vibrations": "from the clean face and estimated", "over_its_transition_state_from_the_bound_molecule": {"log10_prefactor_per_second_at_250_C": 13.1, "arrhenius_activation_energy_eV_at_250_C": {"r²SCAN+rVV10": 0.67, "rev-vdW-DF2": 0.68, "optB88-vdW": 0.7}, "log10_rate_constant_per_second": {"r²SCAN+rVV10": [5.2, 6.7, 7.7], "rev-vdW-DF2": [5.1, 6.6, 7.6], "optB88-vdW": [4.7, 6.3, 7.4], "spread": [0.5, 0.4, 0.3]}}, "log10_reverse_rate_constant_per_second": {"r²SCAN+rVV10": [5.0, 6.4, 7.3], "rev-vdW-DF2": [6.5, 7.6, 8.3], "optB88-vdW": [7.3, 8.2, 8.8], "spread": [2.3, 1.8, 1.5]}, "log10_rate_of_first_reaching_its_product_per_site_per_second": {"r²SCAN+rVV10": [2.6, 1.9, 1.5], "rev-vdW-DF2": [-0.2, -0.4, -0.4], "optB88-vdW": [1.1, 0.7, 0.4], "spread": [2.8, 2.3, 1.9]}, "log10_rate_per_site_per_second_if_it_were_the_only_reaction": {"r²SCAN+rVV10": [-2.4, -4.5, -5.8], "rev-vdW-DF2": [-6.7, -8.0, -8.8], "optB88-vdW": [-6.2, -7.5, -8.4], "spread": [4.3, 3.5, 3.0]}}, {"equation": "[C₆H₅N]H* + HfCl₄ → [C₆H₅N]HfCl₃* + HCl, where the inhibitor's group is in square brackets", "vibrations": "estimated", "over_its_transition_state_from_the_bound_molecule": {"log10_prefactor_per_second_at_250_C": 13.1, "arrhenius_activation_energy_eV_at_250_C": {"r²SCAN+rVV10": 1.27, "rev-vdW-DF2": 1.26, "optB88-vdW": 1.27}, "log10_rate_constant_per_second": {"r²SCAN+rVV10": [-2.0, 0.9, 2.9], "rev-vdW-DF2": [-1.8, 1.0, 3.0], "optB88-vdW": [-2.0, 0.9, 2.8], "spread": [0.2, 0.1, 0.2]}}, "log10_chance_that_a_colliding_molecule_reacts_before_it_leaves": {"r²SCAN+rVV10": [-8.7, -8.0, -7.5], "rev-vdW-DF2": [-11.2, -10.0, -9.2], "optB88-vdW": [-9.8, -8.9, -8.2], "spread": [2.5, 2.0, 1.7]}, "log10_rate_per_site_per_second_if_it_were_the_only_reaction": {"r²SCAN+rVV10": [-4.5, -3.9, -3.4], "rev-vdW-DF2": [-7.1, -5.9, -5.1], "optB88-vdW": [-5.6, -4.8, -4.1], "spread": [2.6, 2.0, 1.7]}}]}}, "on_the_layer_with_one_molecule_missing": {"the_layer_alone": {"room_above_the_roomiest_site_Å": 3.7, "work_function_eV": 3.43, "dipole_e_Å": 1.07}, "binding": {"value": {"quantity": "adsorption energy of the whole precursor, which is negative where it binds", "eV": {"r²SCAN+rVV10": -3.5, "optB88-vdW": -3.02, "rev-vdW-DF2": -2.94}, "agreement": "The slab's 3 methods with dispersion agree on the sign, and span 0.56 eV, or 16% of r²SCAN+rVV10's value."}, "held_by": "bonding of its Hf to the face's Ta and bonding of its Cl to the face's Ta", "shortest_distances_Å": {"its Cl to the face's Ta": 2.54, "its Hf to the face's Ta": 2.75}, "height_of_its_Hf_above_the_undisturbed_layer's_highest_heavy_atom_Å": 0.0, "bader_charge_of_the_bound_molecule_e": -1.22}, "reactions": [{"sort": "scission of its Hf–Cl bond", "equation": "HfCl₄ → HfCl₃* + Cl*", "outcome": "DFT converged a saddle, which in the learned potential leads from the whole precursor to the products. On the way in between the inhibitors, the potential found no hump that lay above both its own top of the reaction and a level 1.1 eV under the gas.", "values": [{"quantity": "energy of the saddle, from the layer and the gas apart", "eV": {"r²SCAN+rVV10": -2.99, "optB88-vdW": -2.48, "rev-vdW-DF2": -2.41}, "agreement": "The slab's 3 methods with dispersion agree on the sign, and span 0.58 eV, or 19% of r²SCAN+rVV10's value."}, {"quantity": "barrier, from the bound precursor to the saddle", "eV": {"r²SCAN+rVV10": 0.51, "optB88-vdW": 0.55, "rev-vdW-DF2": 0.53}, "agreement": "The slab's 3 methods with dispersion span 0.04 eV, or 8% of r²SCAN+rVV10's value."}, {"quantity": "that top less the same reaction's on the clean face, each from its own reactants apart, in its own cell and at its own best site, which needn't be the same one", "eV": {"r²SCAN+rVV10": 0.44, "optB88-vdW": 0.28, "rev-vdW-DF2": 0.42}, "agreement": "The slab's 3 methods with dispersion agree on the sign, and span 0.16 eV, or 36% of r²SCAN+rVV10's value."}, {"quantity": "reaction energy with all the products on the surface, from the layer and the gas apart", "eV": {"r²SCAN+rVV10": -3.02, "optB88-vdW": -2.47, "rev-vdW-DF2": -2.42}, "agreement": "The slab's 3 methods with dispersion agree on the sign, and span 0.60 eV, or 20% of r²SCAN+rVV10's value."}], "states": [{"state": "the reaction's top", "energy_eV": -2.99, "lengths_Å": {"Hf91–Cl92": 3.65, "Hf91–Ta52": 3.73, "Cl92–Ta52": 2.42}, "height_of_its_Hf_above_the_undisturbed_layer's_highest_heavy_atom_Å": 0.0, "bonded_neighbours_Å": {"Ta52": "Cl92 2.42, 10 Ta at 2.72 to 3.45, Hf91 3.73", "Hf91": "Cl94 2.38, Cl93 2.45, Cl95 2.45, Ta53 2.73, Ta56 3.14, Ta57 3.35, Ta52 3.73", "Cl92": "Ta52 2.42, Ta51 2.85"}, "bader_charges_e": {"Ta52": 0.22, "Hf91": 1.63, "Cl92": -0.71}, "work_function_eV": 3.83, "dipole_e_Å": 0.79}, {"state": "the products on the surface", "energy_eV": -3.02, "lengths_Å": {"Hf91–Cl92": 4.18, "Hf91–Ta52": 3.93, "Cl92–Ta52": 2.42}, "height_of_its_Hf_above_the_undisturbed_layer's_highest_heavy_atom_Å": 0.0, "bonded_neighbours_Å": {"Ta52": "Cl92 2.42, 10 Ta at 2.71 to 3.39", "Hf91": "Cl94 2.38, Cl93 2.42, Cl95 2.43, Ta53 2.72, Ta56 3.19, Ta57 3.30", "Cl92": "Ta52 2.42, Ta51 2.62, Ta63 2.89"}, "bader_charges_e": {"Ta52": 0.18, "Hf91": 1.65, "Cl92": -0.71}, "work_function_eV": 3.77, "dipole_e_Å": 0.83}], "positions_Å": {"the reaction's top": "Ta51 5.68 -0.17 13.12; Ta52 4.86 2.73 13.01; Ta53 6.64 5.29 12.72; Ta56 7.71 2.70 12.89; Ta57 9.43 5.44 13.07; Hf91 7.11 4.59 15.32; Cl92 4.95 1.66 15.17; Cl93 9.24 5.74 15.70; Cl94 5.69 5.68 16.89; Cl95 8.20 2.40 15.52"}}, {"sort": "the reaction of a pose as DFT relaxed it", "equation": "HfCl₄ → its products* (Hf–Cl parted)", "outcome": "A pose that the learned potential had reached from the gas, with springs keeping the precursor whole, reacted as DFT relaxed it. No barrier before that pose was searched for.", "values": [{"quantity": "reaction energy with all the products on the surface, from the layer and the gas apart", "eV": {"r²SCAN+rVV10": -2.88, "optB88-vdW": -2.35, "rev-vdW-DF2": -2.35}, "agreement": "The slab's 3 methods with dispersion agree on the sign, and span 0.53 eV, or 18% of r²SCAN+rVV10's value."}], "states": [{"state": "the products on the surface", "energy_eV": -2.88, "height_of_its_Hf_above_the_undisturbed_layer's_highest_heavy_atom_Å": 0.1, "bonded_neighbours_Å": {"Hf91": "Cl92 2.38, Cl95 2.40, Cl93 2.46, Cl94 2.82, Ta60 2.99, Ta56 3.08, Ta57 3.24"}, "bader_charges_e": {"Hf91": 1.73}, "work_function_eV": 4.09, "dipole_e_Å": 0.61}]}], "not_searched": ["No further reaction was searched, since in the learned potential the precursor reacts freely with the face itself."], "note_on_the_rates": "The bound precursor hardly leaves at these temperatures, so its metal is taken up however slowly it then reacts.", "rates": {"celsius": [150, 250, 350], "gas_pressure_Pa": 10, "log10_collisions_with_a_site_per_second": [4.2, 4.1, 4.1], "the_whole_molecule": {"vibrations": "estimated", "entropy_of_adsorption_J_per_mol_K_at_250_C_and_1_bar": -192, "desorption": {"log10_prefactor_per_second_at_250_C": 17.9, "arrhenius_activation_energy_eV_at_250_C": {"r²SCAN+rVV10": 3.44, "rev-vdW-DF2": 2.88, "optB88-vdW": 2.96}, "log10_rate_constant_per_second": {"r²SCAN+rVV10": [-23.1, -15.2, -9.9], "rev-vdW-DF2": [-16.3, -9.8, -5.3], "optB88-vdW": [-17.4, -10.6, -6.0], "spread": [6.8, 5.4, 4.6]}}, "log10_share_of_sites_taken_if_it_did_not_react": {"r²SCAN+rVV10": [0.0, 0.0, 0.0], "rev-vdW-DF2": [0.0, 0.0, 0.0], "optB88-vdW": [0.0, 0.0, 0.0], "spread": [0.0, 0.0, 0.0]}}, "reactions": [{"equation": "HfCl₄ → HfCl₃* + Cl*", "note": "By r²SCAN+rVV10 at 150 °C its product mostly falls back, so its rate rests on the assumed further step, and would be higher if that is quicker, as when its parts move apart on the metal or one of them desorbs.", "vibrations": "from the clean face and estimated", "over_its_transition_state_from_the_bound_molecule": {"log10_prefactor_per_second_at_250_C": 13.1, "arrhenius_activation_energy_eV_at_250_C": {"r²SCAN+rVV10": 0.55, "rev-vdW-DF2": 0.57, "optB88-vdW": 0.59}, "log10_rate_constant_per_second": {"r²SCAN+rVV10": [6.5, 7.8, 8.6], "rev-vdW-DF2": [6.3, 7.6, 8.5], "optB88-vdW": [6.1, 7.4, 8.3], "spread": [0.4, 0.4, 0.3]}}, "log10_reverse_rate_constant_per_second": {"r²SCAN+rVV10": [11.9, 11.9, 12.0], "rev-vdW-DF2": [12.1, 12.1, 12.1], "optB88-vdW": [12.4, 12.3, 12.3], "spread": [0.5, 0.4, 0.3]}, "log10_rate_of_first_reaching_its_product_per_site_per_second": {"r²SCAN+rVV10": [4.2, 4.1, 4.1], "rev-vdW-DF2": [4.2, 4.1, 4.1], "optB88-vdW": [4.2, 4.1, 4.1], "spread": [0.0, 0.0, 0.0]}, "log10_rate_per_site_per_second_if_it_were_the_only_reaction": {"r²SCAN+rVV10": [-5.4, -4.2, -3.4], "rev-vdW-DF2": [-5.8, -4.5, -3.6], "optB88-vdW": [-6.3, -4.9, -4.0], "spread": [0.9, 0.7, 0.6]}}, {"equation": "HfCl₄ → its products* (Hf–Cl parted)", "note": "No barrier was found on the path to its product. By r²SCAN+rVV10 at 150 °C its product mostly falls back, so its rate rests on the assumed further step, and would be higher if that is quicker.", "vibrations": "estimated", "log10_rate_per_site_per_second_if_it_were_the_only_reaction": {"r²SCAN+rVV10": [-7.0, -5.5, -4.5], "rev-vdW-DF2": [-6.6, -5.2, -4.2], "optB88-vdW": [-7.7, -6.0, -4.9], "spread": [1.1, 0.8, 0.7]}}]}}, "run_times": ["annealing of the layer with the learned potential PET-MAD and D3(BJ), 2 runs (90 to 103 atoms): 131 to 176 s each on 16 vCPUs (Intel Xeon).", "search for the precursor's poses on the layer with the learned potential PET-MAD and D3(BJ), 2 runs (95 to 108 atoms): 356 to 385 s each on 16 vCPUs (AMD EPYC, Intel Xeon).", "search for the precursor's reaction in the layer with the learned potential PET-MAD and D3(BJ), 3 runs (95 to 108 atoms): 1,158 to 1,624 s each on 16 vCPUs (AMD EPYC).", "r²SCAN+rVV10 relaxation of a molecule in the DFT code, with the learned potential PET-MAD choosing the steps, 2 runs (2 to 5 atoms): 12 to 25 s each on 8 vCPUs (AMD EPYC).", "r²SCAN+rVV10 single point of a molecule in the DFT code, with a search for lower electronic states, 2 runs (2 to 5 atoms): 12 to 30 s each on 8 vCPUs (AMD EPYC).", "r²SCAN+rVV10 relaxation, with the learned potential PET-MAD choosing the steps, 11 runs (90 to 108 atoms): 137 to 1,752 s each on 16 vCPUs (AMD EPYC, Intel Xeon).", "anneals by molecular dynamics, and relaxations with a learned potential, and not DFT, 6 runs (95 to 108 atoms): 61 to 122 s each on one shared H100.", "a run of the DFT code that needed more memory, 2 runs (106 to 108 atoms): 1,627 to 2,519 s each on 16 vCPUs (Intel Xeon).", "r²SCAN+rVV10 single point, with a search for lower electronic states, 2 runs (106 to 108 atoms): 843 to 2,534 s each on 32 vCPUs (AMD EPYC, Intel Xeon).", "r²SCAN+rVV10 single point, with a search for lower electronic states, 9 runs (90 to 108 atoms): 1,951 to 6,776 s each on 16 vCPUs (AMD EPYC, Intel Xeon).", "r²SCAN+rVV10 search for a saddle in the DFT code, with the learned potential PET-MAD choosing the steps, 3 runs (95 to 108 atoms): 2,805 to 12,418 s each on 16 vCPUs (Intel Xeon).", "rev-vdW-DF2 single point, with a search for lower electronic states, 11 runs (90 to 108 atoms): 892 to 3,442 s each on 16 vCPUs (AMD EPYC, Intel Xeon).", "optB88-vdW single point, with a search for lower electronic states, 11 runs (90 to 108 atoms): 892 to 3,547 s each on 16 vCPUs (AMD EPYC, Intel Xeon).", "rev-vdW-DF2 single point of a molecule in the DFT code, with a search for lower electronic states, 2 runs (2 to 5 atoms): 10 to 24 s each on 8 vCPUs (AMD EPYC).", "optB88-vdW single point of a molecule in the DFT code, with a search for lower electronic states, 2 runs (2 to 5 atoms): 10 to 24 s each on 8 vCPUs (AMD EPYC)."]}